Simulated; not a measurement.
{"formula": "LaMgIn2", "space_group": "P4/mmm", "property": "relaxed structure and formation energy", "method": {"name": "r²SCAN", "program": "dft", "known_error": "On alloys and other crystals with few anions or none in our tests, it missed measured formation enthalpies by 0.05 eV per atom and volumes by 1.5% on average. Its competing phases and elements may have used any of our builds. Put on one zero, their energies agreed within 0.13 meV per atom in nine of ten, but about one magnetic run in fifty ended in another state."}, "notes": ["A learned potential took the relaxation's first steps, and DFT finished it. No distortion of lower symmetry was looked for, except any that an order of spins or orbitals brings, so the crystal may be unstable against one.", "The hull is built from a list of measured and predicted phases of these elements, in the same method. Most of those were relaxed by a learned potential and then loosely by DFT, which in a few left the potential's cell as it was.", "The states at the Fermi level are averaged over about 0.1 eV.", "The formation energy is relative to double hcp La, hcp Mg and tetragonal In.", "Our list of phases has no other structure of this formula, so none was compared."], "structure": {"cell": {"a": 4.791, "c": 4.677}, "sites": [["La", "1a", 0, 0, 0], ["Mg", "1c", 0.5, 0.5, 0], ["In", "2e", 0, 0.5, 0.5]], "relaxed_in": "r²SCAN", "before_relaxation": {"source": "a calculated one from the Alexandria database", "space_group": "P4/mmm", "cell": {"a": 4.79, "c": 4.7}, "sites": [["La", "1a", 0, 0, 0], ["Mg", "1c", 0.5, 0.5, 0], ["In", "2e", 0, 0.5, 0.5]]}}, "values": {"formation_energy_eV_per_atom": -0.503, "energy_above_hull_meV_per_atom": 36, "cohesive_energy_eV_per_atom": 3.11, "band_gap_eV": 0.0, "states_at_fermi_level_per_eV_per_atom": 0.36, "unenhanced_sommerfeld_coefficient_mJ_per_K2_per_mol_of_atoms": 0.84, "density_g_per_cm3": 6.08, "volume_Å3_per_atom": 26.84, "magnetic_order": "none", "dimensions_of_bonding": 3, "is_polar": false, "nearest_neighbours_Å": {"La–In": 3.35, "Mg–In": 3.35}, "neighbours": {"La": "8 In at 3.35 Å and 4 Mg at 3.39 Å [cuboctahedron]", "Mg": "8 In at 3.35 Å and 4 La at 3.39 Å [cuboctahedron]", "In": "4 La at 3.35 Å, 4 Mg at 3.35 Å and 4 In at 3.39 Å [cuboctahedron]"}, "lowest_mixture_of_other_formulas": [{"formula": "LaMg2In2", "space_group": "I4/mmm", "share_of_atoms": 0.625, "formation_energy_eV_per_atom": -0.46, "structure_is_from": "OQMD"}, {"formula": "LaIn2", "space_group": "Imma", "share_of_atoms": 0.375, "formation_energy_eV_per_atom": -0.67, "structure_is_from": "the Materials Project"}], "energy_above_that_mixture_meV_per_atom": 36}, "notes_on_the_results": {"notes": ["The relaxed crystal is itself among the listed phases, one from Alexandria.", "No lower state came from starting with parallel or opposed spins."]}, "run_times": {"relaxation_and_ground_state": ["The learned potential PET-MAD, first guess at the structure, which DFT may not use (4 atoms): 12 s on 4 vCPUs (AMD EPYC).", "r²SCAN single point, 8 runs: from 5 s (4 atoms, 5×5×5 k-mesh, spin-polarised) to 14 s (8 atoms, 144 k-points, spin-polarised, light settings) on 4 vCPUs (AMD EPYC), summing to 77 s.", "r²SCAN relaxation (4 atoms, 360 k-points, 5 steps): 8 s on 4 vCPUs (AMD EPYC).", "r²SCAN relaxation (4 atoms, 2,016 k-points, 5 steps): 11 s on 16 vCPUs (AMD EPYC).", "r²SCAN single point with band energies (4 atoms, 384 k-points, bands at 207 k-points): 10 s on 4 vCPUs (AMD EPYC).", "Together these used 10 vCPU-minutes."]}}